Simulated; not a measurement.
{"formula": "Zr2Be2Tl", "space_group": "Cmmm", "property": "optical response and colour of a metal", "method": {"name": "r²SCAN", "program": "dft", "known_error": "In our tests on 21 metals, its reflectance near 633 nm missed the measured one by 4 percentage points in the median, but by 19 to 28 in copper, TiN and AuAl₂, and in an earlier test by 38 in VN."}, "notes": ["The spectrum is that of independent particles, without local fields or spin–orbit coupling. The free electrons' damping isn't calculated, but taken as 0.1 eV. The transitions between bands are smeared by 0.1 eV, and their lifetimes, which would smooth peaks and dips, are left out.", "A reflectance is a flat surface's at normal incidence, and the colour is that of its mirror reflection in daylight. They and ε are means over polarisations. The film is free-standing and has that mean ε, and the sunlight is AM1.5G. The sphere is far smaller than the wavelength, and a value for a range is a mean over photon energy.", "The lowest plasmon is taken as the first energy at which ε₁ rises through zero with an ε₂ under 2, or under 5 if that zero is sharp. The strongest peak of energy loss can lie far higher."], "values": {"unscreened_plasma_energy_of_free_electrons_eV": 3.39, "least_unscreened_plasma_energy_over_polarisations_eV": 2.49, "polarisation_of_plasmon_and_onset": "along a", "lowest_plasmon_eV": 6.66, "interband_onset_eV": null, "reflectance_percent": {"450 nm": 51, "550 nm": 51, "633 nm": 50, "650 nm": 50}, "permittivity_at_633_nm": {"ε1": 4.6, "ε2": 19}, "interband_ε2": {"0.5 eV": 32, "0.75 eV": 37, "1 eV": 30, "1.25 eV": 27, "1.5 eV": 23, "2 eV": 19, "3 eV": 14, "5 eV": 9.5}, "colour_CIELAB": {"L*": 76, "a*": -1, "b*": 0, "C*": 1}, "sunlight_absorbed_by_an_opaque_piece_percent": 46, "daylight_through_a_10_nm_film_percent": 23, "width_of_hyperbolic_range_eV": 0.0, "absorption_of_a_small_sphere_in_water_um2_per_um3": {"400 to 700 nm": 14, "700 to 1350 nm": 5.4}, "mean_interband_ε2_from_800_to_2500_nm": 30}, "structure": {"cell": {"a": 3.589, "b": 12.54, "c": 3.784}, "sites": [["Zr", "4i", 0, 0.1444, 0], ["Be", "4j", 0, 0.2947, 0.5], ["Tl", "2c", 0.5, 0, 0.5]], "relaxed_in": "r²SCAN", "starting_structure": "a calculated one from the Alexandria database"}, "ground_state": {"method": "r²SCAN", "program": "dft", "energy_above_hull_meV_per_atom": 0, "magnetic_order": "none"}, "notes_on_the_results": {"notes": ["The free electrons' plasma energy is 3.39 eV (4.2 along a, 2.5 along b and 3.3 along c). The plasmon is given for light polarised along a, where the crystal conducts best. That polarisation's ε₁ first rises through zero at 0.61 eV, but with an ε₂ of 37 that is too damped to count as a plasmon. The lowest zero that is sharp, or has little loss, is the plasmon at 6.66 eV. By axis, the lowest plasmons are: 6.66 eV (a zero at 0.61 eV is too damped) along a, none under 8 eV (a zero at 0.38 eV is too damped) along b and none under 8 eV (a zero at 1.11 eV is too damped) along c.", "For light polarised along a, the ε₂ of the transitions between bands is already over 1 at 0.3 eV, the lowest energy that is looked at, so no onset is given. A clear window, in which it stays under 1 just above the plasmon, is looked for only where the plasmon lies under 5 eV.", "At 633 nm, depending on the polarisation, it reflects 49% along a, 53% along b and 47% along c, a contrast of 7 points by the unrounded values.", "The absorption of a small sphere of it in water has no strong, clear peak between 0.5 and 5 eV, but rises to 55 μm² per μm³ by 5 eV. The sphere's plasmon needs ε₁ near −3.5 and a small ε₂.", "From 2.61 eV to 4.12 eV, ε₁ is negative for one polarisation and positive for another, and that is the widest of several such stretches. But to count as hyperbolic it has to be larger in size than ε₂ in both, and no such range is 0.05 eV wide. Within that stretch it comes nearest at 3.36 eV, where ε is −2.4 + 12i along a, 2.6 + 13i along b and 0.24 + 11i along c."]}, "run_times": {"this_property": ["r²SCAN single point with independent-particle optics (5 atoms, 672 k-points, 336-point k-mesh for the optics, 58 bands, k·p interpolation between the k-points): 47 s on 4 vCPUs (Intel Xeon)."]}}